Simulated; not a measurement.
{"formula": "Ca", "space_group": "Fm-3m", "property": "sound speeds, the Debye temperature, and rough estimates of the thermal conductivity", "method": {"name": "Christoffel's equation for sound, starting from the crystal as relaxed in vdW-DF3-opt2", "program": "VASP 6.6.1", "run_in": "vdW-DF3-opt2", "by_quantity": ["Debye temperature, longitudinal speed of sound, transverse speed of sound: vdW-DF3-opt2, from the elastic constants"], "in_general": "The elastic constants, from strained cells in the ground state's own method, give the speeds and the Debye temperature. Cahill's model gives the conductivity of a glass, and Slack's formula a rough one for the crystal, with no scattering calculated and the anharmonicity guessed from Poisson's ratio. In our test on 51 measured crystals, with r²SCAN's elastic constants, Slack's was typically off by a factor of 2.6, either way. The ground state's own program gives the stresses. Our own scripts fit the elastic constants to them, and apply the published formulas."}, "structure": {"cell": {"a": 5.44}, "sites": [["Ca", "4a", 0, 0, 0]], "relaxed_in": "vdW-DF3-opt2", "starting_structure": "a measured one from the Crystallography Open Database"}, "values": {"longitudinal_sound_speed_of_a_polycrystal_in_km/s": 4.03, "shear_sound_speed_of_a_polycrystal_in_km/s": 2.08, "Debye_mean_of_the_sound_speeds_in_km/s": 2.29, "highest_sound_speed_in_any_direction_in_km/s": 4.4, "lowest_sound_speed_in_any_direction_in_km/s": 1.51, "acoustic_impedance_of_a_polycrystal_in_MRayl": 6.7, "Debye_temperature_from_the_elastic_constants_in_K": 199, "least_lattice_thermal_conductivity_at_300_K_by_Cahill's_model_in_W/(m_K)": 0.37, "lattice_thermal_conductivity_at_300_K_by_Slack's_formula_in_W/(m_K)": null}, "notes_on_the_results": {"notes": ["Sound, from the elastic constants by VASP's vdW-DF3-opt2: in a polycrystal 4.03 km/s lengthwise and 2.08 in shear, from a bulk modulus of 17.4 GPa, a shear modulus of 7.2 GPa and a density of 1.65 g/cm³. Its acoustic impedance is 6.7 MRayl.", "The three waves' speeds in km/s are 3.68, 2.57 and 2.57 along a. Over all directions they range from 1.51 to 4.40.", "Debye temperature: 199 K, from a mean speed of 2.29 km/s, which is over the single crystal's directions and weights the slowest waves most.", "Cahill's model gives 0.37 W/(m K) at 300 K for the conductivity that its lattice would have as a glass, which is roughly the least that it could have.", "In vdW-DF3-opt2 it is a metal, whose electrons carry and scatter heat, so Slack's estimate is left out."]}, "run_times": {"this_calculation": ["The learned potential PET-OMat, finite-difference Hessian to precondition DFT's relaxation, 2 runs (1 atom): 1 s each on 4 vCPUs (AMD EPYC).", "VASP, vdW-DF3-opt2 relaxation in a fixed cell for the elastic constants, 2 runs (1 atom, 21×21×21 k-mesh, 1 step): 63 to 65 s each on 16 vCPUs.", "Together these used 34 vCPU-minutes."]}}